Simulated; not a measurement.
{"formula": "Ga4HCl6", "space_group": "Pmn2_1", "property": "refractive index and optical absorption", "method": {"name": "r²SCAN+rVV10 by independent particles, moved to HSE06's gap, without excitons, local fields, phonons or spin–orbit coupling", "program": "dft", "known_error": "In our tests on 54 crystals with direct gaps over 1.2 eV, it missed the refractive index measured below the gap by 3% on average, while Abbe numbers were about a quarter too high, and absorption near the edge was often only half the measured."}, "notes": ["The onsets rest on HSE06's gap, which is too narrow in such halides, and leave out excitons, which lower a real edge and so take back part of that error. In our tests on five, that gap lay from 1.5 eV under the measured edge of absorption to 0.3 above it.", "Coordinates of k are in the reciprocal axes of the conventional cell.", "The remaining notes are on the crystal's structure and ground state.", "The gap of a halide in r²SCAN+rVV10 is typically 25 to 35% too narrow, by our tests."], "values": {"refractive_index_at_long_wavelengths": 1.98, "electronic_permittivity": 3.92, "refractive_index_at_589_nm": 2.04, "refractive_index_at_589_nm_by_polarisation": {"along a": 2.03, "along b": 2.03, "along c": 2.07}, "birefringence_at_long_wavelengths": 0.028, "birefringence_at_589_nm": 0.039, "abbe_number": 22, "onset_of_direct_absorption_at_1_per_μm_eV": 4.37, "onset_above_band_gap_eV": 0.1, "onset_of_direct_absorption_at_10_per_μm_eV": 4.56, "direct_absorption_at_589_nm_per_μm": 0, "efficiency_of_an_ideal_solar_cell_0.5_μm_thick_by_direct_absorption_percent": 0.0}, "structure": {"cell": {"a": 14.084, "b": 9.263, "c": 7.969}, "sites": [["Ga", "2a", 0, 0.015, 0], ["Ga", "2a", 0, 0.074, 0.2929], ["Ga", "2a", 0, 0.4299, 0.032], ["Ga", "2a", 0, 0.75, 0.6188], ["Ga", "4b", 0.227, 0.1749, 0.6888], ["Ga", "4b", 0.2264, 0.4044, 0.3006], ["H", "4b", 0.2197, 0.3338, 0.4755], ["Cl", "2a", 0, 0.1813, 0.7973], ["Cl", "2a", 0, 0.2983, 0.3872], ["Cl", "4b", 0.1247, 0.9709, 0.4261], ["Cl", "4b", 0.124, 0.8778, 0.9172], ["Cl", "4b", 0.1288, 0.5118, 0.7375], ["Cl", "4b", 0.1361, 0.601, 0.2663], ["Cl", "4b", 0.1914, 0.2587, 0.0888]], "relaxed_in": "r²SCAN+rVV10", "starting_structure": "a calculated one from the Materials Project"}, "ground_state": {"method": "r²SCAN+rVV10", "program": "dft", "energy_above_hull_meV_per_atom": 35, "magnetic_order": "none"}, "notes_on_the_results": {"notes": ["Every transition is moved up by 0.68 eV, which makes the least direct gap 4.36 eV, as in HSE06. The band gap in HSE06 is 4.27 eV, and without phonons nothing is absorbed between the two.", "The transition across r²SCAN+rVV10's least direct gap, at a point near k = (0, 0.28, 0.29), is weak: its Kane energy 2|p|²/m is 0.46 eV, as a mean over polarisations (0.00 along a, 0.39 along b and 1.0 along c). The first transition at that point whose mean Kane energy is 1 eV or more lies 0.82 eV higher.", "Some polarisation reaches 1 per μm at 4.36 eV, and at 4.59 eV all of them do, a spread of 0.22 eV. By axis, it is first reached at 4.59 eV along a, 4.37 eV along b and 4.36 eV along c.", "Up to 11 eV, the mean ε₂, smoothed by 0.1 eV, has a peak of 6.4 at 6.8 eV."]}, "run_times": {"this_property": ["HSE06 single point with band energies (44 atoms, 4 k-points, bands at 8 k-points): 48 s on 32 vCPUs (AMD EPYC).", "r²SCAN+rVV10 single point with independent-particle optics (44 atoms, 18 k-points, 381 bands, k·p interpolation between the k-points): 76 s on 16 vCPUs (AMD EPYC).", "r²SCAN+rVV10 single point with independent-particle optics (44 atoms, 18 k-points, 1 k-point for the optics, 97 empty bands): 52 s on 16 vCPUs (AMD EPYC).", "Together these used 60 vCPU-minutes."]}}